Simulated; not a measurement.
{"formula": "Au4HgP10", "space_group": "R3m", "property": "optical response and colour of a metal", "method": {"name": "r²SCAN", "program": "dft", "known_error": "In our tests on 21 metals, its reflectance near 633 nm missed the measured one by 4 percentage points in the median, but by 19 to 28 in copper, TiN and AuAl₂, and in an earlier test by 38 in VN."}, "notes": ["The spectrum is that of independent particles, without local fields or spin–orbit coupling. The free electrons' damping isn't calculated, but taken as 0.1 eV. The transitions between bands are smeared by 0.1 eV, and their lifetimes, which would smooth peaks and dips, are left out.", "A reflectance is a flat surface's at normal incidence, and the colour is that of its mirror reflection in daylight. They and ε are means over polarisations. The film is free-standing and has that mean ε, and the sunlight is AM1.5G. The sphere is far smaller than the wavelength, and a value for a range is a mean over photon energy.", "r²SCAN puts the filled d bands of Au too high, so any transitions from them begin too low, in a true metal by some tenths of an eV.", "The lowest plasmon is taken as the first energy at which ε₁ rises through zero with an ε₂ under 2, or under 5 if that zero is sharp. The strongest peak of energy loss can lie far higher. Over 8 eV ε₁ often grazes zero, so the plasmon can be many eV wide, and another zero could have counted. Its energy hasn't been tested against measurement."], "values": {"unscreened_plasma_energy_of_free_electrons_eV": 2.86, "least_unscreened_plasma_energy_over_polarisations_eV": 2.79, "polarisation_of_plasmon_and_onset": "none, as they are those of the mean ε", "lowest_plasmon_eV": 16.43, "interband_onset_eV": null, "reflectance_percent": {"450 nm": 40, "550 nm": 34, "633 nm": 36, "650 nm": 36}, "permittivity_at_633_nm": {"ε1": 12, "ε2": 8.1}, "interband_ε2": {"0.5 eV": 25, "0.75 eV": 11, "1 eV": 5.6, "1.25 eV": 3.8, "1.5 eV": 4.1, "2 eV": 8.3, "3 eV": 13, "5 eV": 11}, "colour_CIELAB": {"L*": 66, "a*": 3, "b*": -5, "C*": 6}, "sunlight_absorbed_by_an_opaque_piece_percent": 61, "daylight_through_a_10_nm_film_percent": 42, "width_of_hyperbolic_range_eV": 0.0, "absorption_of_a_small_sphere_in_water_um2_per_um3": {"400 to 700 nm": 6.4, "700 to 1350 nm": 7.7}, "mean_interband_ε2_from_800_to_2500_nm": 8.2}, "structure": {"cell": {"a": 7.395, "c": 18.43}, "sites": [["Au", "3a", 0, 0, 0], ["Au", "9b", 0.1311, 0.8689, 0.4642], ["Hg", "3a", 0, 0, 0.5893], ["P", "3a", 0, 0, 0.1294], ["P", "9b", 0.1589, 0.8411, 0.3309], ["P", "9b", 0.1704, 0.8296, 0.8349], ["P", "9b", 0.1747, 0.8253, 0.9547]], "relaxed_in": "r²SCAN", "starting_structure": "a guess, made by putting other elements into another crystal's structure, and relaxing or resizing it with learned potentials"}, "ground_state": {"method": "r²SCAN", "program": "dft", "energy_above_hull_meV_per_atom": 72, "magnetic_order": "none"}, "notes_on_the_results": {"notes": ["The free electrons' plasma energy is 2.86 eV (2.9 across c and 2.8 along c). The mean ε₁ first rises through zero at 1.07 eV, but with an ε₂ of 5.5 that is too damped to count as a plasmon. The lowest zero that is sharp, or has little loss, is the plasmon at 16.43 eV.", "Up to 8 eV, the mean ε₂ of the transitions between bands has a local peak of 21 at 3.7 eV. It is already over 1 at 0.3 eV, the lowest energy that is looked at, so no onset is given. A clear window, in which it stays under 1 just above the plasmon, is looked for only where the plasmon lies under 5 eV.", "At 633 nm, depending on the polarisation, it reflects 35% across c and 40% along c, a contrast of 5 points.", "Between 0.5 and 5 eV, a small sphere of it in water absorbs with its most prominent peak at 1.00 eV, where its cross-section for each volume is 16 μm² per μm³ and ε is −1.4 + 4.5i for the polarisation that absorbs most. By 5 eV that cross-section has risen further, to 50. The sphere's plasmon needs ε₁ near −3.5 and a small ε₂.", "From 4.00 eV to 4.18 eV, ε₁ is negative for one polarisation and positive for another, and that is the widest of several such stretches. But to count as hyperbolic it has to be larger in size than ε₂ in both, and no such range is 0.05 eV wide. Within that stretch it comes nearest at 4.08 eV, where ε is 1.5 + 20i across c and −1.5 + 19i along c.", "The remaining notes are on the crystal's structure and ground state.", "The ground state's Fermi level lies about 1.0 eV below a gap of about 0.4 eV, with 2 holes between them for every 15 atoms."]}, "run_times": {"this_property": ["r²SCAN single point with independent-particle optics (15 atoms, 6×6×6 k-mesh, 158 bands, k·p interpolation between the k-points): 2.5 min on 4 vCPUs (Intel Xeon)."]}}